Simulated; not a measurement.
{"formula": "Rb2Mn3Se4", "space_group": "Ibam", "property": "infrared spectrum", "method": {"name": "r²SCAN+rVV10, from the harmonic vibrations at Γ and the Born charges, with those charges from Berry phases, and with the electronic permittivity in HSE06", "program": "dft", "known_error": "In our tests of r²SCAN on 200 measured infrared and Raman lines of 41 crystals, half of the frequencies were within 1.6% and nine in ten within 7%, soft ones worst, but no intensity was compared with a measurement; none of those tests was on a magnet."}, "notes": ["In our tests HSE06's electronic permittivity was 5% below the measured one in MnO, and 7 to 25% below PBEsol+U's in four oxides.", "By symmetry, the optical modes are 6Ag + 8B1g + 6B2g + 7B3g, seen in Raman spectra alone; 6B1u + 6B2u + 7B3u, seen in infrared spectra alone; and 5Au, seen in neither.", "Only a few kinds of bond are examined in naming a mode's motion, so it may also stretch others.", "The lines are at their harmonic, transverse frequencies. Stability away from Γ wasn't calculated. Intensities are areas, averaged over directions and for a mole of the formula as it's written. A relative one has the largest as 100, and is null where symmetry forbids the line. Brackets give the direction of the field that is absorbed. Only the main shares of the kinetic energy are given.", "The remaining notes are on the crystal's structure and ground state.", "Without a U, the gap in r²SCAN+rVV10 of a compound with moments on an open d shell can be several times too narrow.", "r²SCAN+rVV10 can choose the wrong magnetic order, or give one to a crystal that really has none."], "caution": "Some of these results are doubtful; see the notes after them.", "structure": {"cell": {"a": 5.946, "b": 11.679, "c": 14.033}, "sites": [["Rb", "8j", 0.2346, 0.3782, 0], ["Mn", "4a", 0, 0, 0.25], ["Mn", "8g", 0, 0.2601, 0.25], ["Se", "16k", 0.2309, 0.1308, 0.1451]], "relaxed_in": "r²SCAN+rVV10", "starting_structure": "a calculated one from the Materials Project"}, "values": {"infrared_active_lines": 19, "strongest_line_cm-1": 212, "its_intensity_km_per_mol": 327, "total_intensity_km_per_mol": 952, "highest_polar_longitudinal_frequency_cm-1": 262, "lines": [{"frequency_cm-1": 52, "symmetry": "B1g", "relative_intensity": null, "raman_active": true, "kinetic_energy": "Se 54%, Rb 30%, Mn 16%"}, {"frequency_cm-1": 53, "symmetry": "B3u (∥ a)", "relative_intensity": 0, "raman_active": false, "kinetic_energy": "Se 40%, Rb 35%, Mn 25%"}, {"frequency_cm-1": 54, "symmetry": "B2g", "relative_intensity": null, "raman_active": true, "kinetic_energy": "Rb 50%, Se 39%"}, {"frequency_cm-1": 56, "symmetry": "B1u (∥ c)", "relative_intensity": 0, "raman_active": false, "kinetic_energy": "Se 69%, Mn 30%"}, {"frequency_cm-1": 57, "symmetry": "Au", "relative_intensity": null, "raman_active": false, "kinetic_energy": "Rb 58%, Se 25%, Mn 17%"}, {"frequency_cm-1": 61, "symmetry": "B3g", "relative_intensity": null, "raman_active": true, "kinetic_energy": "Rb 69%, Se 17%"}, {"frequency_cm-1": 64, "symmetry": "Ag", "relative_intensity": null, "raman_active": true, "kinetic_energy": "Rb 86%"}, {"frequency_cm-1": 65, "symmetry": "B2u (∥ b)", "relative_intensity": 0, "raman_active": false, "kinetic_energy": "Rb 97%"}, {"frequency_cm-1": 66, "symmetry": "B3u (∥ a)", "relative_intensity": 10, "raman_active": false, "kinetic_energy": "Rb 71%, Se 17%"}, {"frequency_cm-1": 73, "symmetry": "B1g", "relative_intensity": null, "raman_active": true, "kinetic_energy": "Rb 78%, Se 16%"}, {"frequency_cm-1": 74, "symmetry": "B2u (∥ b)", "relative_intensity": 10, "raman_active": false, "kinetic_energy": "Rb 73%"}, {"frequency_cm-1": 77, "symmetry": "Ag", "relative_intensity": null, "raman_active": true, "kinetic_energy": "Rb 87%"}, {"frequency_cm-1": 78, "symmetry": "B3g", "relative_intensity": null, "raman_active": true, "kinetic_energy": "Se 72%, Mn 20%"}, {"frequency_cm-1": 78, "symmetry": "B3g", "relative_intensity": null, "raman_active": true, "kinetic_energy": "Se 46%, Mn 31%, Rb 23%"}, {"frequency_cm-1": 82, "symmetry": "B1g", "relative_intensity": null, "raman_active": true, "kinetic_energy": "Rb 64%, Se 29%"}, {"frequency_cm-1": 82, "symmetry": "B2g", "relative_intensity": null, "raman_active": true, "kinetic_energy": "Rb 45%, Se 41%"}, {"frequency_cm-1": 82, "symmetry": "B3u (∥ a)", "relative_intensity": 1, "raman_active": false, "kinetic_energy": "Rb 60%, Se 26%"}, {"frequency_cm-1": 86, "symmetry": "B1u (∥ c)", "relative_intensity": 2, "raman_active": false, "kinetic_energy": "Se 59%, Mn 38%"}, {"frequency_cm-1": 86, "symmetry": "B1u (∥ c)", "relative_intensity": 28, "raman_active": false, "kinetic_energy": "Rb 69%, Se 23%"}, {"frequency_cm-1": 87, "symmetry": "Au", "relative_intensity": null, "raman_active": false, "kinetic_energy": "Rb 42%, Se 37%, Mn 21%"}, {"frequency_cm-1": 88, "symmetry": "B1g", "relative_intensity": null, "raman_active": true, "kinetic_energy": "Se 42%, Mn 31%, Rb 28%"}, {"frequency_cm-1": 94, "symmetry": "Ag", "relative_intensity": null, "raman_active": true, "kinetic_energy": "Se 53%, Rb 25%, Mn 22%"}, {"frequency_cm-1": 95, "symmetry": "B3u (∥ a)", "relative_intensity": 0, "raman_active": false, "kinetic_energy": "Se 62%, Mn 30%"}, {"frequency_cm-1": 105, "symmetry": "B2u (∥ b)", "relative_intensity": 0, "raman_active": false, "kinetic_energy": "Se 81%, Mn 18%"}, {"frequency_cm-1": 107, "symmetry": "B2g", "relative_intensity": null, "raman_active": true, "kinetic_energy": "Se 64%, Mn 32%"}, {"frequency_cm-1": 118, "symmetry": "B3g", "relative_intensity": null, "raman_active": true, "kinetic_energy": "Se 74%, Mn 26%"}, {"frequency_cm-1": 121, "symmetry": "Au", "relative_intensity": null, "raman_active": false, "kinetic_energy": "Se 99%"}, {"frequency_cm-1": 127, "symmetry": "B1g", "relative_intensity": null, "raman_active": true, "kinetic_energy": "Se 69%, Mn 30%"}, {"frequency_cm-1": 143, "symmetry": "B2u (∥ b)", "relative_intensity": 4, "raman_active": false, "kinetic_energy": "Se 81%, Mn 18%"}, {"frequency_cm-1": 157, "symmetry": "Ag", "relative_intensity": null, "raman_active": true, "kinetic_energy": "Se 76%, Mn 23%"}, {"frequency_cm-1": 170, "symmetry": "B2g", "relative_intensity": null, "raman_active": true, "kinetic_energy": "Se 83%, Mn 17%", "motion": "stretches Mn–Se"}, {"frequency_cm-1": 174, "symmetry": "Au", "relative_intensity": null, "raman_active": false, "kinetic_energy": "Se 100%"}, {"frequency_cm-1": 178, "symmetry": "Ag", "relative_intensity": null, "raman_active": true, "kinetic_energy": "Se 100%"}, {"frequency_cm-1": 179, "symmetry": "B3g", "relative_intensity": null, "raman_active": true, "kinetic_energy": "Mn 78%, Se 22%", "motion": "stretches Mn–Se"}, {"frequency_cm-1": 182, "symmetry": "B2g", "relative_intensity": null, "raman_active": true, "kinetic_energy": "Mn 59%, Se 41%", "motion": "stretches Mn–Se"}, {"frequency_cm-1": 183, "symmetry": "B3u (∥ a)", "relative_intensity": 6, "raman_active": false, "kinetic_energy": "Mn 73%, Se 27%", "motion": "stretches Mn–Se"}, {"frequency_cm-1": 185, "symmetry": "B1g", "relative_intensity": null, "raman_active": true, "kinetic_energy": "Mn 80%, Se 20%", "motion": "stretches Mn–Se"}, {"frequency_cm-1": 190, "symmetry": "B1u (∥ c)", "relative_intensity": 0, "raman_active": false, "kinetic_energy": "Mn 77%, Se 23%", "motion": "stretches Mn–Se"}, {"frequency_cm-1": 191, "symmetry": "Ag", "relative_intensity": null, "raman_active": true, "kinetic_energy": "Se 50%, Mn 50%", "motion": "stretches Mn–Se"}, {"frequency_cm-1": 208, "symmetry": "B3g", "relative_intensity": null, "raman_active": true, "kinetic_energy": "Mn 56%, Se 44%", "motion": "stretches Mn–Se"}, {"frequency_cm-1": 212, "symmetry": "B2u (∥ b)", "relative_intensity": 100, "raman_active": false, "kinetic_energy": "Mn 58%, Se 42%", "motion": "stretches Mn–Se"}, {"frequency_cm-1": 213, "symmetry": "B3u (∥ a)", "relative_intensity": 97, "raman_active": false, "kinetic_energy": "Mn 58%, Se 42%", "motion": "stretches Mn–Se"}, {"frequency_cm-1": 214, "symmetry": "B1u (∥ c)", "relative_intensity": 0, "raman_active": false, "kinetic_energy": "Mn 56%, Se 44%", "motion": "stretches Mn–Se"}, {"frequency_cm-1": 218, "symmetry": "B1g", "relative_intensity": null, "raman_active": true, "kinetic_energy": "Mn 59%, Se 41%", "motion": "stretches Mn–Se"}, {"frequency_cm-1": 233, "symmetry": "B2g", "relative_intensity": null, "raman_active": true, "kinetic_energy": "Mn 68%, Se 32%", "motion": "stretches Mn–Se"}, {"frequency_cm-1": 234, "symmetry": "Au", "relative_intensity": null, "raman_active": false, "kinetic_energy": "Mn 61%, Se 39%", "motion": "stretches Mn–Se"}, {"frequency_cm-1": 241, "symmetry": "B2u (∥ b)", "relative_intensity": 0, "raman_active": false, "kinetic_energy": "Mn 69%, Se 31%", "motion": "stretches Mn–Se"}, {"frequency_cm-1": 243, "symmetry": "B3u (∥ a)", "relative_intensity": 0, "raman_active": false, "kinetic_energy": "Mn 63%, Se 36%", "motion": "stretches Mn–Se"}, {"frequency_cm-1": 244, "symmetry": "B3g", "relative_intensity": null, "raman_active": true, "kinetic_energy": "Mn 76%, Se 24%", "motion": "stretches Mn–Se"}, {"frequency_cm-1": 251, "symmetry": "B1u (∥ c)", "relative_intensity": 31, "raman_active": false, "kinetic_energy": "Mn 67%, Se 33%", "motion": "stretches Mn–Se"}, {"frequency_cm-1": 254, "symmetry": "B1g", "relative_intensity": null, "raman_active": true, "kinetic_energy": "Mn 70%, Se 30%", "motion": "stretches Mn–Se"}]}, "ground_state": {"method": "r²SCAN+rVV10", "program": "dft", "energy_above_hull_meV_per_atom": 0, "magnetic_order": "antiferromagnetic"}, "notes_on_the_results": {"notes": ["The second strongest line, at 213 cm⁻¹, is 97% as strong as the strongest, so a small error could make them change places.", "The Born charges, as means over directions and each element's atoms, are 1.34 for Rb, 1.40 for Mn and −1.72 for Se. A line's dipole needn't follow from the mean Born charges, since their principal values run from 1.12 to 1.64 for Rb, from 0.77 to 2.32 for Mn and from −2.23 to −1.14 for Se."]}, "run_times": {"this_property": ["r²SCAN+rVV10 finite-difference Γ-point phonons with their ground state (18 atoms, 45 k-points, spin-polarised): 9.6 min on 16 vCPUs (AMD EPYC).", "r²SCAN+rVV10 single point with Berry-phase polarisation, 16 runs (18 atoms, 5×5×5 k-mesh, spin-polarised): 35 s to 2.1 min each on 16 vCPUs, summing to 26 min.", "HSE06 single point (18 atoms, 12 k-points, spin-polarised): 70 s on 16 vCPUs (AMD EPYC).", "HSE06 DFPT permittivity and Born charges with their ground state (18 atoms, 12 k-points, further k-points of its own for the field's response, spin-polarised): 6.9 min on 32 vCPUs (AMD EPYC).", "Together these used 14 vCPU-hours."]}}